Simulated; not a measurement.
{"formula": "Pb4FeSb6S14", "space_group": "P2_1/c", "property": "the elastic constants, and the bulk, shear and Young's moduli", "method": {"name": "small strains, starting from the crystal as relaxed in vdW-DF-cx", "program": "VASP 6.6.1", "run_in": "vdW-DF-cx", "as_run": ["VASP strained the relaxed crystal, in vdW-DF-cx."], "in_general": "The cell is strained slightly along each independent direction, its atoms are relaxed, and the elastic constants are read from the stresses, in the ground state's own method and magnetic order. The moduli are Hill's means for a dense polycrystal at 0 K. They say how a perfect crystal gives at first, and nothing of when it yields or breaks. Our DFT code, VASP or ABINIT gives the forces and stresses, and our own scripts fit the constants to them. Outside our DFT code they also relax the atoms, and they correct VASP's stress for its cutoff."}, "notes": ["VASP strained the relaxed crystal, in vdW-DF-cx."], "caution": "Some of these results are doubtful; see the notes after them.", "values": {"bulk_modulus_in_GPa": null, "shear_modulus_in_GPa": null, "Young's_modulus_in_GPa": null}, "structure": {"cell": {"a": 3.858, "b": 18.984, "c": 15.524, "beta": 90.24}, "sites": [["Pb", "4e", 0.0042, 0.1363, 0.1729], ["Pb", "4e", 0.0062, 0.2393, 0.4237], ["Fe", "2a", 0, 0, 0], ["Sb", "4e", 0.4866, 0.6589, 0.8675], ["Sb", "4e", 0.4784, 0.5473, 0.1068], ["Sb", "4e", 0.4878, 0.0725, 0.8193], ["S", "4e", 0.0024, 0.6015, 0.5721], ["S", "4e", 0.0019, 0.004, 0.2771], ["S", "4e", 0.0067, 0.1006, 0.4999], ["S", "4e", 0.0103, 0.2055, 0.727], ["S", "4e", 0.4929, 0.7275, 0.4466], ["S", "4e", 0.4945, 0.6593, 0.1886], ["S", "4e", 0.4991, 0.5332, 0.4174]], "relaxed_in": "vdW-DF-cx", "starting_structure": "a measured one from the Crystallography Open Database"}, "notes_on_the_results": {"notes": ["Stiffness: a strain of about 1% moves atoms by up to 0.27 Å, too far for the stresses to be taken as linear in it, so there are no reliable elastic constants. The crystal is very soft along that motion, or unstable. Atoms of the site Sb2 move furthest, one of them roughly along a, under the strain ε₅ = +1.5%, ε₆ = −1.5% (x along a and y in the plane of a and b).", "A linear fit to the stresses all the same gives, in GPa, C₁₁ = 95.6, C₁₂ = 26.1, C₁₃ = 37.1, C₂₂ = 61.4, C₂₃ = 27.4, C₃₃ = 72.4, C₄₄ = 25.6, C₅₅ = 17.7, C₆₆ = 17.7, C₁₅ = 5.6, C₂₅ = −0.9, C₃₅ = −0.8, C₄₆ = −0.5 (atoms relaxed under strains of about 1%, x along a and y in the plane of a and b). Hill's mean of those gives a bulk modulus of 44.6 GPa and a shear modulus of 20.9 GPa. These numbers may be far off, and don't count as results."]}, "run_times": {"this_calculation": ["The learned potential PET-OMat, finite-difference Hessian to precondition DFT's relaxation, 8 runs (50 atoms): 17 to 24 s each on 4 vCPUs (Intel Xeon), summing to 2.7 min.", "VASP, vdW-DF-cx relaxation in a fixed cell for the elastic constants, 8 runs (50 atoms, 108 k-points): from 2.2 h (3 steps) to 14 h (12 steps) on 32 vCPUs, summing to 64 h.", "Together these used 2057 vCPU-hours."]}}